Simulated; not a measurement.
{"formula": "MnPd12Cu6", "space_group": "R-3", "property": "relaxed structure and formation energy", "method": {"name": "r²SCAN", "program": "dft", "known_error": "On magnetic metals in our tests, it missed measured formation enthalpies by 0.08 eV per atom and volumes by 2% on average. Its competing phases and elements may have used any of our builds. Put on one zero, their energies agreed within 0.13 meV per atom in nine of ten, but about one magnetic run in fifty ended in another state."}, "notes": ["A learned potential took the relaxation's first steps, and DFT finished it. No distortion of lower symmetry was looked for, except any that an order of spins or orbitals brings, so the crystal may be unstable against one.", "The hull is built from a list of measured and predicted phases of these elements, in the same method. Most of those were relaxed by a learned potential and then loosely by DFT, which in a few left the potential's cell as it was.", "In our tests the cohesive energies of 22 transition metals missed by 0.4 eV per atom on average, and a compound carries its elements' errors in proportion.", "The states at the Fermi level are averaged over about 0.1 eV.", "A label such as Pd1 counts that element's sites, in the structure's order.", "The formation energy is relative to antiferromagnetic δ-Mn (lower in r²SCAN than its usual form), fcc Pd (ferromagnetic in r²SCAN, unlike the real metal; the moments lower that metal by about 10 meV per Pd atom) and fcc Cu.", "Our list of phases has no other structure of this formula, so none was compared.", "r²SCAN can give a metal moments that are too large, or that the real one lacks, and can choose the wrong order."], "values": {"formation_energy_eV_per_atom": -0.134, "energy_above_hull_meV_per_atom": 27, "cohesive_energy_eV_per_atom": 4.12, "band_gap_eV": 0.0, "states_at_fermi_level_per_eV_per_atom": 0.82, "unenhanced_sommerfeld_coefficient_mJ_per_K2_per_mol_of_atoms": 1.94, "density_g_per_cm3": 10.75, "volume_Å3_per_atom": 13.93, "magnetic_order": "antiferromagnetic", "kind_of_order_is_decided_in_this_method": true, "net_moment_μB_per_formula_unit": 0.0, "dimensions_of_bonding": 3, "is_polar": false, "nearest_neighbours_Å": {"Pd–Cu": 2.65, "Pd–Pd": 2.66, "Mn–Pd": 2.73}, "neighbours": {"Mn": "12 Pd at 2.73 Å [cuboctahedron]", "Pd1": "4 Cu at 2.65 to 2.74 Å, 7 Pd at 2.66 to 2.76 Å and 1 Mn at 2.73 Å [cuboctahedron]", "Pd2": "6 Pd at 2.66 to 2.76 Å, 5 Cu at 2.67 to 2.70 Å and 1 Mn at 2.73 Å [cuboctahedron]", "Cu": "9 Pd at 2.65 to 2.74 Å and 3 Cu (2 at 2.69 and 1 at 2.72 Å) [cuboctahedron]"}, "shortest_distances_of_other_pairs_Å": {"Mn–Cu": 3.81}, "lowest_mixture_of_other_formulas": [{"formula": "PdCu", "space_group": "Pm-3m", "share_of_atoms": 0.632, "formation_energy_eV_per_atom": -0.124, "structure_is_from": "the Materials Project"}, {"formula": "MnPd7", "space_group": "Fm-3m", "share_of_atoms": 0.21, "formation_energy_eV_per_atom": -0.198, "structure_is_from": "OQMD"}, {"formula": "MnPd5", "space_group": "Cmmm", "share_of_atoms": 0.158, "formation_energy_eV_per_atom": -0.261, "structure_is_by_analogy": true}], "energy_above_that_mixture_meV_per_atom": 27}, "structure": {"cell": {"a": 11.768, "c": 6.618}, "sites": [["Mn", "3a", 0, 0, 0], ["Pd", "18f", 0.0138, 0.1414, 0.6649], ["Pd", "18f", 0.0672, 0.5603, 0.6708], ["Cu", "18f", 0.0343, 0.2808, 0.3298]], "relaxed_in": "r²SCAN", "before_relaxation": {"source": "a calculated one from the Alexandria database", "space_group": "R-3", "cell": {"a": 11.903, "c": 6.692}, "sites": [["Mn", "3a", 0, 0, 0], ["Pd", "18f", 0.0143, 0.1412, 0.6657], ["Pd", "18f", 0.0678, 0.5607, 0.6702], ["Cu", "18f", 0.0345, 0.2809, 0.3306]]}}, "notes_on_the_results": {"notes": ["The relaxed crystal is itself among the listed phases, one from Alexandria."]}, "run_times": {"relaxation_and_ground_state": ["The learned potential PET-OMat, first guess at the structure, which DFT may not use (19 atoms): 8 s on 4 vCPUs (Intel Xeon).", "r²SCAN single point, 2 runs (19 atoms, spin-polarised): 16 s (32 k-points) and 3.2 min (392 k-points) on 4 vCPUs (Intel Xeon 6975P-C).", "r²SCAN single point, 6 runs (spin-polarised): from 10 s (19 atoms, 135 k-points, light settings) to 3.9 min (38 atoms, 196 k-points) on 16 vCPUs, summing to 8.9 min.", "r²SCAN relaxation (19 atoms, 175 k-points, spin-polarised, 4 steps): 59 s on 4 vCPUs (AMD EPYC 9R45).", "r²SCAN relaxation (38 atoms, 196 k-points, spin-polarised, 4 steps): 74 s on 16 vCPUs (AMD EPYC).", "r²SCAN single point with band energies (38 atoms, 196 k-points, bands at 78 k-points, spin-polarised): 2.9 min on 16 vCPUs (AMD EPYC).", "Together these used 3.8 vCPU-hours."]}}